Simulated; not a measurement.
{"formula": "V2NiPt3", "space_group": "Cmmm", "property": "electric field gradients and quadrupole couplings", "method": {"name": "r²SCAN", "program": "our DFT code", "known_error": "These runs use our DFT code's usual PAW data, as the ground state did."}, "notes": ["The gradients are for atoms at rest. Vzz is the tensor's principal value of largest size. A coupling is the size of eQVzz/h, for the isotope's tabulated quadrupole moment Q (Stone, IAEA, INDC(NDS)-0833, 2021). A site's number counts its element's sites in the structure's order.", "Spin–orbit coupling is left out, which can move the gradients at and beside Pt. In our tests it moved some heavy elements' by next to nothing, and Bi's in Bi₂Se₃ by over half.", "The gradients are those of the magnetic state, whose order, uneven filling of the orbitals or slight distortion can give a site a gradient or an asymmetry that the structure's symmetry forbids. Where it makes a site's atoms differ, the largest is given. An NQR line leaves out the hyperfine field of that order, which would split it.", "The remaining notes are on the crystal's structure and ground state.", "r²SCAN can give a metal moments that are too large, or that the real one lacks, and can choose the wrong order.", "r²SCAN's large moments on V made several metals' volumes over 5% too large in our tests."], "caution": "Some of these results are doubtful; see the notes after them.", "structure": {"cell": {"a": 3.858, "b": 11.492, "c": 3.771}, "sites": [["V", "4i", 0, 0.333, 0], ["Ni", "2a", 0, 0, 0], ["Pt", "2c", 0.5, 0, 0.5], ["Pt", "4j", 0, 0.166, 0.5]], "relaxed_in": "r²SCAN", "starting_structure": "a calculated one from the Alexandria database"}, "values": {"sites": {"V": {"Vzz_1e21_V_per_m2": 3.77, "asymmetry": 0.02, "isotope": "51V", "quadrupole_coupling_size_MHz": 4.74, "highest_NQR_line_MHz": 1.01}, "Ni": {"Vzz_1e21_V_per_m2": 1.88, "asymmetry": 0.57, "isotope": "61Ni", "quadrupole_coupling_size_MHz": 7.37, "highest_NQR_line_MHz": 3.88}, "Pt1": {"Vzz_1e21_V_per_m2": 7.66, "asymmetry": 0.42, "Vzz_axis": "along c"}, "Pt2": {"Vzz_1e21_V_per_m2": 8.22, "asymmetry": 0.38, "Vzz_axis": "along c"}}}, "ground_state": {"method": "r²SCAN", "program": "our DFT code", "energy_above_hull_meV_per_atom": 60, "magnetic_order": "antiferromagnetic"}, "notes_on_the_results": {"notes": ["By Löwdin's projections in our DFT code, Pt1's d orbitals hold 8.96 electrons, and dxy + dx²−y² − (dxz + dyz)/2 − dz² is −0.05, with z along the axis of Vzz; Pt2's d orbitals hold 8.93 electrons, and dxy + dx²−y² − (dxz + dyz)/2 − dz² is −0.01, with z along the axis of Vzz. These counts move charge from anions to cations, so they compare only between sites with like neighbours, and to about 0.03 electron. A positive imbalance makes Vzz more positive, but uneven p orbitals, which aren't counted, often outweigh it.", "The gradient at Pt1 and Pt2 is what is left of large parts that cancel.", "The gradient at Ni is less sure than the known error says. In our repeats of gradients over 0.3 × 10²¹ V/m² that passed our other checks, our DFT code's and VASP's sizes differed by over a quarter at 17 of 48 sites of Ni, against 4% of the sites of most other elements.", "At V and Ni, a coarser mesh of k-points may change the gradient by up to a quarter, or by 0.04 × 10²¹ V/m² where it is small.", "We haven't compared a gradient at Pt1 and Pt2 with measurement, so the known error doesn't cover it."]}, "run_times": {"this_property": ["Our DFT code, r²SCAN single point with electric field gradients (12 atoms, 1,152 k-points, spin-polarised): 3.5 min on 16 vCPUs (Intel Xeon).", "Our DFT code, r²SCAN single point with electric field gradients on a coarser k-mesh as a check (12 atoms, 486 k-points, spin-polarised): 52 s on 16 vCPUs (Intel Xeon).", "Our DFT code, r²SCAN single point (12 atoms, 768 k-points, spin-polarised): 88 s on 16 vCPUs (AMD EPYC).", "Together these used 93 vCPU-minutes."]}}